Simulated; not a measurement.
{"formula": "Ni13Ga2", "space_group": "P-1", "property": "relaxed structure and formation energy", "method": {"name": "r²SCAN", "program": "dft", "known_error": "On magnetic metals in our tests, it missed measured formation enthalpies by 0.08 eV per atom and volumes by 2% on average. Its competing phases and elements may have used any of our builds. Put on one zero, their energies agreed within 0.13 meV per atom in nine of ten, but about one magnetic run in fifty ended in another state."}, "notes": ["A learned potential took the relaxation's first steps, and DFT finished it. No distortion of lower symmetry was looked for, except any that an order of spins or orbitals brings, so the crystal may be unstable against one.", "The hull is built from a list of measured and predicted phases of these elements, in the same method. Most of those were relaxed by a learned potential and then loosely by DFT, which in a few left the potential's cell as it was.", "In our tests the cohesive energies of 22 transition metals missed by 0.4 eV per atom on average, and a compound carries its elements' errors in proportion.", "The states at the Fermi level are averaged over about 0.1 eV.", "A label such as Ni1 counts that element's sites, in the structure's order.", "The formation energy is relative to ferromagnetic fcc Ni and α-Ga.", "Our list of phases has no other structure of this formula, so none was compared.", "r²SCAN can give a metal moments that are too large, or that the real one lacks, and can choose the wrong order."], "values": {"formation_energy_eV_per_atom": -0.108, "energy_above_hull_meV_per_atom": 41, "cohesive_energy_eV_per_atom": 4.52, "band_gap_eV": 0.0, "states_at_fermi_level_per_eV_per_atom": 1.02, "unenhanced_sommerfeld_coefficient_mJ_per_K2_per_mol_of_atoms": 2.4, "density_g_per_cm3": 9.22, "volume_Å3_per_atom": 10.84, "magnetic_order": "ferromagnetic", "kind_of_order_is_decided_in_this_method": true, "net_moment_μB_per_formula_unit": 6.88, "dimensions_of_bonding": 3, "is_polar": false, "nearest_neighbours_Å": {"Ni–Ni": 2.43, "Ni–Ga": 2.44}, "neighbours": {"Ni1, Ni3, Ni5 and Ni6": "10 Ni at 2.43 to 2.56 Å and 2 Ga at 2.45 to 2.54 Å [cuboctahedron]", "Ni2": "2 Ga at 2.44 and 2.47 Å and 10 Ni at 2.45 to 2.56 Å [cuboctahedron]", "Ni4 and Ni7": "11 Ni at 2.44 to 2.52 Å and 1 Ga at 2.47 to 2.51 Å [cuboctahedron]", "Ga": "11 Ni at 2.44 to 2.54 Å and 1 Ga at 2.67 Å [cuboctahedron]"}, "lowest_mixture_of_other_formulas": [{"formula": "Ni3Ga", "space_group": "Pm-3m", "share_of_atoms": 0.533, "formation_energy_eV_per_atom": -0.278, "structure_is_from": "the Materials Project"}, {"formula": "Ni", "share_of_atoms": 0.467}], "energy_above_that_mixture_meV_per_atom": 41}, "structure": {"cell": {"a": 5.516, "b": 5.573, "c": 6.094, "alpha": 68.33, "beta": 69.16, "gamma": 84.27}, "sites": [["Ni", "1a", 0, 0, 0], ["Ni", "2i", 0.0692, 0.7404, 0.3987], ["Ni", "2i", 0.1989, 0.2013, 0.1997], ["Ni", "2i", 0.2684, 0.9377, 0.6016], ["Ni", "2i", 0.3336, 0.6681, 1.0021], ["Ni", "2i", 0.3987, 0.3995, 0.3929], ["Ni", "2i", 0.47, 0.1292, 0.7987], ["Ga", "2i", 0.1423, 0.4651, 0.7861]], "relaxed_in": "r²SCAN", "before_relaxation": {"source": "a calculated one from the Alexandria database", "space_group": "P-1", "cell": {"a": 5.401, "b": 5.71, "c": 6.141, "alpha": 67.99, "beta": 71.33, "gamma": 84.08}, "sites": [["Ni", "1a", 0, 0, 0], ["Ni", "2i", 0.0698, 0.7408, 0.3974], ["Ni", "2i", 0.1972, 0.2026, 0.1979], ["Ni", "2i", 0.2686, 0.9384, 0.5986], ["Ni", "2i", 0.3331, 0.6683, 0.9995], ["Ni", "2i", 0.3985, 0.3985, 0.3942], ["Ni", "2i", 0.4689, 0.1296, 0.7994], ["Ga", "2i", 0.1419, 0.465, 0.7858]]}}, "notes_on_the_results": {"notes": ["The relaxed crystal is itself among the listed phases, one from Alexandria."]}, "run_times": {"relaxation_and_ground_state": ["The learned potential PET-OMat, first guess at the structure, which DFT may not use (15 atoms): 8 s on 4 vCPUs (AMD EPYC).", "r²SCAN single point (15 atoms, 60 k-points, spin-polarised): 32 s on 4 vCPUs (AMD EPYC).", "r²SCAN single point, 15 runs (15 atoms): from 23 s (294 k-points, light settings) to 74 s (567 k-points, spin-polarised) on 16 vCPUs, summing to 12 min.", "r²SCAN relaxation, 2 runs (15 atoms, 245 k-points, 5 steps): 35 s and 54 s (spin-polarised) on 16 vCPUs (Intel Xeon).", "r²SCAN single point with band energies, 3 runs (15 atoms, 567 k-points, spin-polarised): from 2.0 min (bands at 228 k-points) to 3.2 min (bands at 227 k-points) on 16 vCPUs (Intel Xeon), summing to 7.3 min.", "Together these used 5.5 vCPU-hours."]}}